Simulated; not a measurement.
{"formula": "Ta3N5", "space_group": "Cmcm", "property": "the electronic and static permittivities, Born charges and optical vibrations at Γ", "method": {"name": "the dielectric response, starting from the crystal as relaxed in revPBE", "program": "our DFT code", "run_in": "revPBE", "as_run": ["Our DFT code calculated the response to a field and the vibrations at Γ by perturbation theory in revPBE, for the relaxed crystal. The k-mesh may be coarse for the vibrations. It wasn't refined further, since a small error in their forces would change the static permittivity by under 4%."], "by_quantity": ["birefringence: revPBE, of the electrons alone, at long wavelengths; in size", "refractive index: revPBE, of the electrons alone, at long wavelengths"], "in_general": "Perturbation theory gives the electronic permittivity and, except in most magnets, the Born charges. Where it can't take the ground state's functional, another stands in. Harmonic vibrations give the ions' part. Against measurements, r²SCAN's electronic permittivity was typically 5% off (HSE06's 2%), at worst 31% high or 66% low, and the top frequency 3%. Across 120 crystals, r²SCAN's static permittivity was typically 4% off below 20, and 21% above. Our DFT code gives the electrons' response and force constants. A repeat uses VASP. Our own scripts take slopes where runs give only forces or Berry phases, impose symmetry and sum rules, find the modes, and apply Gonze and Lee's formulas."}, "notes": ["Our DFT code calculated the response to a field and the vibrations at Γ by perturbation theory in revPBE, for the relaxed crystal. The k-mesh may be coarse for the vibrations. It wasn't refined further, since a small error in their forces would change the static permittivity by under 4%."], "values": {"electronic_permittivity": 10.52, "static_permittivity": 50.6, "refractive_index": 3.244, "birefringence": 0.117, "lowest_optical_vibration_at_Γ_in_cm⁻¹": 81, "highest_vibration_at_Γ_without_the_longitudinal_shift_in_cm⁻¹": 855, "highest_vibration_at_Γ_with_the_longitudinal_shift_in_cm⁻¹": 907}, "structure": {"cell": {"a": 3.915, "b": 10.342, "c": 10.38}, "sites": [["Ta", "4c", 0, 0.1977, 0.25], ["Ta", "8f", 0, 0.1333, 0.5593], ["N", "4c", 0, 0.7629, 0.25], ["N", "8f", 0, 0.0469, 0.1191], ["N", "8f", 0, 0.3087, 0.0741]], "relaxed_in": "revPBE", "starting_structure": "a measured one from the Crystallography Open Database"}, "notes_on_the_results": {"notes": ["Electronic permittivity ε∞, with the ions held: 10.85 along a, 10.63 along b and 10.09 along c, with a mean of 10.52. Well below the gap and above the vibrations, the mean gives a refractive index of 3.244, and the birefringence is 0.117.", "Born charges in e, as means over directions: Ta1 +7.57 (principal values +6.62, +7.31 and +8.80), Ta2 +6.89 (principal values +5.50, +7.21 and +7.97), N1 −4.42 (principal values −6.51, −4.10 and −2.66), N2 −4.06 (principal values −6.88, −4.26 and −1.04), N3 −4.41 (principal values −6.57, −3.61 and −3.05).", "Static permittivity, with the ions free and the cell held: 39.2 along a, 43.5 along b and 69.0 along c, with a mean of 50.6. Of the 40.0 that the ions add to the mean, 7.85 comes from the vibration at 429 cm⁻¹ (kinetic energy 95% N), 7.74 from that at 297 cm⁻¹ (91% N) and 7.37 from that at 247 cm⁻¹ (84% N and 16% Ta). The lowest vibration that adds 0.1 or more is at 81 cm⁻¹ (93% Ta), and adds 5.09. The polar vibrations' mean frequency, weighted by what each adds and taken over inverse squares, is 182 cm⁻¹.", "Optical vibrations at Γ, without the longitudinal shift, run from 81 to 855 cm⁻¹, and number 45. The lowest one's kinetic energy is 93% Ta, and the highest one's 100% N. With the field that a long polar wave brings, the highest frequency in any direction is 907 cm⁻¹."]}, "run_times": {"this_calculation": ["Our DFT code, revPBE DFPT Γ-point phonons, permittivity and Born charges with their ground state (16 atoms, 80 k-points, 605-point k-mesh for the density and further k-points of its own for the field's response): 1.7 min on 16 vCPUs (Intel Xeon)."]}}